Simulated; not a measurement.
{"fragment": "Al(Me-amd)(CH3)", "formula": "AlC5H12N2", "abbreviations": {"Me-amd": "N,N'-dimethylacetamidinate, C4H9N2"}, "face": "NiAl(100)", "about": "Part of a network of reactions for the thermal atomic layer deposition of NiAl on itself. The slab was cut from the crystal at rev-vdW-DF2's lattice (a = 2.881 Å), and is 8.6 Å thick, with its lowest 57% of atoms held and Al outermost. In rev-vdW-DF2 its surface energy is 26% above that of the lowest face that was tried, (110), at chemical potentials midway between those of the film's equilibria with its two neighbouring solids. In rev-vdW-DF2's tests of this slab with Cl, CO and an adatom, a finer k-mesh than the energies' moved an energy of adsorption by up to 0.02 eV (1.4%), a wider cell (where the site was the same) by 0.007 eV (0.4%), and more held layers by 0.03 eV (1.9%), where the percentages are of those energies' mean size.", "method": "Plane-wave PAW DFT. rev-vdW-DF2 made the structures and vibrations, from starts that learned potentials proposed, and r²SCAN+rVV10, optB88-vdW and RPBE are single points on those structures. optB88-vdW is close kin to rev-vdW-DF2, so their agreement shows little, and RPBE has no dispersion, so it binds large fragments too weakly. A star marks what is adsorbed. Each fragment is alone in its cell on a clean face, where a film that grows is crowded and rough. Energies are electronic, with no zero-point energy unless they say so. The slab is Al48Ni36, with its lowest 48 atoms held, in a cell of 1.00 nm² by 27.5 Å, with a dipole correction. Its k-mesh is 2×2 shifted for structures and 3×3 shifted for energies, which are extrapolated from a Gaussian smearing of 0.2 eV. Each energy had a search for lower electronic states. rev-vdW-DF2's also tested for a magnet, and the other methods have spin only where it found one. Free molecules and solids were relaxed in rev-vdW-DF2 too, in cells and meshes of their own, and each method has one cutoff for them and the slab. Atoms count as bonded within 1.22 times the sum of their covalent radii plus 0.1 Å, and hollows of different stacking aren't told apart. Wavenumbers are with the slab held still, so by the reduced mass the stretch of a bond to one of its atoms is too low, by up to about half where that atom is much the lighter.", "search": "The learned potential PET-MAD relaxed 112 starts, which were made by docking it at random sites. It then tried 96 changes to the lowest. Another learned potential relaxed 144 more starts. DFT relaxed 2 of the proposed structures.", "known_errors": ["Against 9 binding energies of H, O and small molecules on Ru, Rh and Ir, derived from measurements, the mean absolute error was 0.33 eV (29% of the mean size) in rev-vdW-DF2, 0.49 (43%) in r²SCAN+rVV10, 0.33 (29%) in optB88-vdW and 0.29 (25%) in RPBE. In rev-vdW-DF2, all of them were too strong. RPBE's error is mostly that of NH₃ and two alkanes, which it binds too weakly or not at all. In rev-vdW-DF2, 7 differences between them of over 0.2 eV (0.61 on average) were 25% off, and 100% had the right sign. So rev-vdW-DF2 missed our pass mark (0.2 eV and 25%, with differences under 50% off and 85% right in sign). Trends between faces are barely tested. No measured case had a halogen, a precursor or a large ligand, or was on Mo or a compound.", "In all 26 whole reactions that were checked against tabulated enthalpies (of metal halides, carbonyls and RuO₄), all four methods put the way from the gaseous precursor to the film too far uphill, by a mean 1.6 to 1.9 eV a molecule (47% to 57% of the mean size). Their spread doesn't show this error, and how it's shared among the steps is unknown.", "A random 75 early fragments were searched again, about three times as hard and from another seed. In rev-vdW-DF2 that found a state over 0.1 eV lower (3% of a mean formation energy) in 6 of them, by at most 0.8 eV. The larger ones among them had had about 50 to 65 starts on PET-MAD, where later ones have 112."], "first_starts_that_became_something_else_on_PET-MAD": {"Al(Me-amd)* + CH3*": 2, "Al(CH3CNCH3)(CH3N)(CH3)*": 1}, "formation_energy_eV": {"reaction": "Al(solid) + 5 CH4(g) + 2 NH3(g) → Al(Me-amd)(CH3)* + 7 H2(g)", "rev-vdW-DF2": 1.24, "r²SCAN+rVV10": 1.71, "optB88-vdW": 0.85, "RPBE": 3.77, "range": "2.92 eV, 154% of their mean size (0.86 eV without RPBE)", "signs": "agree"}, "in_rev-vdW-DF2": {"bonded": "Al to 3 Al; N to 1 Al (×2); C to 1 Al", "bonds_to_the_slab_Å": {"Al1–Al(s)": [2.52, 3.16, 3.16], "N10–Al(s)": [1.99], "C11–Al(s)": [2.04], "N16–Al(s)": [1.99]}, "own_bonds_Å": {"Al1–C2": 1.97, "Al1–N10": 1.98, "C6–N10": 1.48, "Al1–C11": 2.52, "N10–C11": 1.56, "C11–C12": 1.52, "Al1–N16": 1.98, "C11–N16": 1.56, "N16–C17": 1.48}, "bader_charge_e": "not given, as its basins were doubtful", "work_function_eV": {"clean": 4.22, "with_it": 3.73}, "largest_move_of_a_slab_atom_Å": 0.17, "poses_and_their_eV_above_it_on_the_structures_mesh": [["Al to 3 Al; N to 1 Al (×2); C to 1 Al", 0.0], ["Al to 4 Al; N to 2 Al; C to 1 Al; N to 1 Al", 0.31]], "structure_Å": "Al1 0.00 0.00 2.31; C2 -0.64 -0.12 4.17; H3 0.17 0.00 4.91; H4 -1.13 -1.09 4.36; H5 -1.39 0.66 4.37; C6 2.20 -1.87 2.94; H7 1.57 -2.77 2.89; H8 3.24 -2.19 2.74; H9 2.15 -1.48 3.97; N10 1.72 -0.90 1.94; C11 2.44 0.48 1.87; C12 3.42 0.67 3.01; H13 4.24 -0.07 2.93; H14 2.98 0.58 4.02; H15 3.90 1.66 2.93; N16 1.25 1.48 1.94; C17 1.34 2.57 2.94; H18 1.43 2.19 3.96; H19 2.18 3.25 2.73; H20 0.41 3.16 2.88; Al(s) -0.96 -0.19 -0.02; Al(s) 0.82 2.10 0.09; Al(s) 1.56 -1.64 0.10; Al(s) 3.24 0.63 0.00"}, "run_times": ["a search for a fragment's poses with the learned potential PET-MAD (104 atoms): 687 s on 16 vCPUs (Intel Xeon).", "relaxations with a learned potential, and not DFT (104 atoms): 36 s on one shared H100.", "rev-vdW-DF2 relaxation of a slab, 3 runs (84 to 104 atoms): 53 to 167 s each on 16 vCPUs (AMD EPYC, Intel Xeon).", "rev-vdW-DF2 single point on a slab, with a search for lower electronic states, 3 runs (84 to 104 atoms): 37 to 394 s each on 16 vCPUs (AMD EPYC, Intel Xeon).", "r²SCAN+rVV10 single point on a slab, with a search for lower electronic states, 2 runs (84 to 104 atoms): 130 to 176 s each on 16 vCPUs (AMD EPYC).", "optB88-vdW single point on a slab, with a search for lower electronic states, 2 runs (84 to 104 atoms): 51 to 73 s each on 16 vCPUs (AMD EPYC, Intel Xeon).", "RPBE single point on a slab, with a search for lower electronic states, 2 runs (84 to 104 atoms): 32 to 44 s each on 16 vCPUs (AMD EPYC, Intel Xeon).", "rev-vdW-DF2 force constants of an adsorbate by finite differences in the DFT code, 4 runs (104 atoms): 347 to 1,075 s each on 16 vCPUs (AMD EPYC, Intel Xeon)."]}